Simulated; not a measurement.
{"formula": "ZnTi(SO4)3", "space_group": "R3c", "property": "Seebeck coefficient against doping and temperature", "of": {"carriers": "holes"}, "method": {"name": "Boltzmann equation at a constant relaxation time, on r²SCAN's bands with spin–orbit coupling", "program": "The DFT code and BoltzTraP2 26.3.1", "known_error": "In our only tests with gaps over 1 eV in r²SCAN, on three oxides and TiCoSb, whose gaps reach 2.2 eV, it fell short of all 14 measured coefficients, typically by a third."}, "notes": ["BoltzTraP2 interpolated the bands from 16 k-points that symmetry leaves distinct, and misses further points near the edges by about 2 meV.", "Each mass is that of one parabolic band with as many holes and the same conductivity or Seebeck coefficient.", "The values without an axis are for grains of all orientations side by side.", "While one sign of carrier conducts, the coefficient depends on how the relaxation time changes with energy, and not on its length. The second set of values has scattering in proportion to the density of states, which in doped crystals missed measurements by more, nearly always falling short, and sometimes had the wrong sign.", "Doping only moves the Fermi level in the static crystal's bands, which is crude at 10²¹ per cm³. Phonon drag and polarons are left out, and whether the crystal can be so doped or so heated isn't calculated.", "The remaining notes are on the crystal's structure and ground state.", "The gap in r²SCAN is typically 20 to 30% too narrow, by our tests."], "caution": "Some of these results are doubtful; see the notes after them.", "structure": {"cell": {"a": 8.233, "c": 23.544}, "sites": [["Zn", "6a", 0, 0, 0.0058], ["Ti", "6a", 0, 0, 0.2018], ["S", "18b", -0.0035, 0.2861, 0.1033], ["O", "18b", 0.0785, 0.2272, 0.0591], ["O", "18b", 0.0653, 0.2146, 0.7492], ["O", "18b", 0.1208, 0.4772, 0.1209], ["O", "18b", 0.1785, 0.4498, 0.8199]], "relaxed_in": "r²SCAN", "starting_structure": "a calculated one from the Materials Project"}, "values": {"net_doping_per_cm3": [1e+18, 1e+19, 1e+20, 1e+21], "seebeck_coefficient_microvolt_per_K": {"300 K": [817, 619, 420, 219], "600 K": [862, 663, 465, 266], "900 K": [874, 676, 478, 277]}, "seebeck_coefficient_with_scattering_by_density_of_states_microvolt_per_K": {"300 K": [873, 674, 476, 281], "600 K": [898, 700, 501, 300], "900 K": [897, 698, 500, 298]}, "seebeck_coefficient_by_axis_microvolt_per_K": {"a": {"300 K": [809, 611, 412, 210], "600 K": [851, 652, 454, 254], "900 K": [870, 672, 474, 274]}, "c": {"300 K": [822, 624, 425, 225], "600 K": [868, 669, 471, 272], "900 K": [877, 678, 480, 279]}}, "conductivity_over_relaxation_time_1e18_per_ohm_m_s": {"300 K": [0.001, 0.01, 0.1, 0.96], "600 K": [0.00077, 0.0077, 0.076, 0.74], "900 K": [0.00065, 0.0065, 0.065, 0.63]}, "conductivity_over_relaxation_time_by_axis_1e18_per_ohm_m_s": {"a": {"300 K": [0.0006, 0.006, 0.06, 0.56], "600 K": [0.00041, 0.0041, 0.041, 0.39], "900 K": [0.00033, 0.0033, 0.033, 0.32]}, "c": {"300 K": [0.0019, 0.019, 0.19, 1.8], "600 K": [0.0015, 0.015, 0.15, 1.4], "900 K": [0.0013, 0.013, 0.13, 1.3]}}, "fermi_level_below_the_valence_band_top_eV": {"300 K": [-0.21, -0.15, -0.09, -0.03], "600 K": [-0.45, -0.33, -0.21, -0.09], "900 K": [-0.7, -0.52, -0.34, -0.15]}, "conductivity_mass_in_electron_masses": {"300 K": [27, 27, 27, 29], "600 K": [37, 37, 37, 38], "900 K": [43, 43, 44, 45]}, "seebeck_mass_in_electron_masses": {"300 K": [12, 12, 12, 11], "600 K": [8.7, 8.7, 8.6, 8.3], "900 K": [6.4, 6.4, 6.3, 6.1]}, "highest_power_factor_over_relaxation_time_1e10_W_per_m_K2_s": {"300 K": 4.6, "600 K": 5.2, "900 K": 4.9}, "doping_at_that_power_factor_per_cm3": {"300 K": 1e+21, "600 K": 1e+21, "900 K": 1e+21}, "seebeck_coefficient_at_that_power_factor_microvolt_per_K": {"300 K": 219, "600 K": 266, "900 K": 277}, "gap_of_these_bands_eV": 2.86}, "ground_state": {"method": "r²SCAN", "program": "dft", "energy_above_hull_meV_per_atom": 0, "magnetic_order": "none"}, "notes_on_the_results": {"notes": ["The holes are so heavy that they may hop rather than move in bands, which the calculation assumes.", "The bands have a gap of 2.86 eV, against a gap of 2.86 eV without spin–orbit coupling.", "Within 0.3 eV of their top, the valence bands have maxima at the zone-boundary point k = (0.5, 0, 0.5) (one valley, shared by 2 bands), at the zone-boundary point k = (0, 0, 1.5) (one valley, shared by 2 bands, 0.06 eV lower) and at the zone-boundary point k = (0, 0.5, 1) (3 valleys, 0.28 eV lower). Here k is in the reciprocal axes of the conventional cell. Valleys with a barrier of under 15 meV between them count as one.", "The highest power factor is sought among the dopings of 10¹⁷ to 10²¹ per cm³ that give the coefficient the carriers' own sign, and leave the Fermi level within 0.5 eV of the gap. At 300, 600 and 900 K it is still rising at one of those limits.", "The remaining notes are on the crystal's structure and ground state.", "The crystal's relaxation moved far from the starting structure."]}, "run_times": {"this_property": ["r²SCAN+SOC single point with band energies, 2 runs (34 atoms, 25 k-points): 75 s (bands at 16 k-points) and 1.8 min (bands at 36 k-points) on 16 vCPUs (Intel Xeon).", "BoltzTraP2, band interpolation and Boltzmann transport (34 atoms, 46 bands, 16 irreducible k-points): 7 s on 4 vCPUs (AMD EPYC).", "BoltzTraP2, band interpolation and search for valleys (34 atoms, 46 bands, 16 irreducible k-points): 4 s on 4 vCPUs (AMD EPYC).", "Together these used 49 vCPU-minutes."]}}